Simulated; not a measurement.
{"series": "Ions by the loss of NtBu from Mo(NtBu)2X, in the gas", "what_changes": "the ligand X", "about": "These values are gathered from the members' own records, and the series may have further members that aren't given here. A pair of members is compared in the methods that have both. The methods disagree on it if two put it in opposite orders, each by more than any stated margin, and it's otherwise too close to tell if one is within that margin. Signs are counted likewise. A percentage is null where the mean size is within the margin. Agreement between methods doesn't show that they're right.", "quantities": [{"quantity": "the threshold at 0 K of dissociative attachment, with the electron on what is lost, in eV", "methods_and_checks": ["A threshold is the least energy that an electron has to bring for the parts at rest, with no barrier or resonance calculated, and a negative one means that the step gives out energy. Single points in PySCF, in a triple-zeta basis with diffuse functions (quadruple zeta for CCSD(T)), on ωB97X-D3(BJ) structures, with a shared spin–orbit shift and, unless the value is vertical, zero-point energy. A member may never have been made. Each ion has the lowest form that any start reached. Other isomers weren't searched for, and may lie lower. Thresholds of attachment aren't checked against measurements."], "members": [{"member": "e⁻ + Mo(NtBu)2H → Mo(NtBu)H + NtBu⁻ (X = H)", "note": "The double hybrid lies 0.68 eV outside the other functionals' range for this value. Either side may be wrong, as where one determinant describes a species badly.", "ωB97M-V": 4.39, "PBE0-D3(BJ)": 4.43, "r²SCAN-D4": 4.48, "B2GP-PLYP-D3(BJ)": 5.15}, {"member": "e⁻ + Mo(NtBu)2Me → Mo(NtBu)Me + NtBu⁻ (X = Me)", "note": "The double hybrid lies 0.65 eV outside the other functionals' range for this value. Either side may be wrong, as where one determinant describes a species badly.", "ωB97M-V": 4.37, "PBE0-D3(BJ)": 4.41, "r²SCAN-D4": 4.45, "B2GP-PLYP-D3(BJ)": 5.1}, {"member": "e⁻ + Mo(NtBu)2Cl → Mo(NtBu)Cl + NtBu⁻ (X = Cl)", "note": "In the reference determinant of B2GP-PLYP-D3(BJ), Mo(NtBu)2Cl is a mixture of spins (⟨S²⟩ is 0.91, against 0.75 for a pure doublet), which makes B2GP-PLYP-D3(BJ) less sure.", "ωB97M-V": 4.03, "PBE0-D3(BJ)": 4.08, "r²SCAN-D4": 4.13, "B2GP-PLYP-D3(BJ)": 4.63}, {"member": "e⁻ + Mo(NtBu)2Br → Mo(NtBu)Br + NtBu⁻ (X = Br)", "note": "In the reference determinant of B2GP-PLYP-D3(BJ), Mo(NtBu)2Br is a mixture of spins (⟨S²⟩ is 0.91, against 0.75 for a pure doublet), which makes B2GP-PLYP-D3(BJ) less sure.", "ωB97M-V": 4.03, "PBE0-D3(BJ)": 4.09, "r²SCAN-D4": 4.14, "B2GP-PLYP-D3(BJ)": 4.66}, {"member": "e⁻ + Mo(NtBu)2(NH2) → Mo(NtBu)(NH2) + NtBu⁻ (X = NH2, amido)", "ωB97M-V": 4.37, "PBE0-D3(BJ)": 4.38, "r²SCAN-D4": 4.42, "B2GP-PLYP-D3(BJ)": 4.97}, {"member": "e⁻ + Mo(NtBu)2(NMe2) → Mo(NtBu)(NMe2) + NtBu⁻ (X = NMe2, dimethylamido)", "ωB97M-V": 4.43, "PBE0-D3(BJ)": 4.43, "r²SCAN-D4": 4.46, "B2GP-PLYP-D3(BJ)": 5.04}, {"member": "e⁻ + Mo(NtBu)2(OH) → Mo(NtBu)(OH) + NtBu⁻ (X = OH, hydroxo)", "ωB97M-V": 4.07, "PBE0-D3(BJ)": 4.1, "r²SCAN-D4": 4.15, "B2GP-PLYP-D3(BJ)": 4.62}], "agreement": {"margin": 0.05, "all methods": {"on_each_member's_sign": {"agree": 7, "disagree": 0}, "on_each_pair's_order": {"agree": 12, "disagree": 1, "too_close_to_tell": 8}}, "PBE0-D3(BJ) against ωB97M-V": {"on_each_member's_sign": {"agree": 7, "disagree": 0}, "on_each_pair's_order": {"agree": 12, "disagree": 0, "too_close_to_tell": 9}, "mean_difference": 0.0329, "mean_absolute_difference_as_percent_of_the_mean_size": 0.8, "mean_absolute_difference_in_changes_between_members_as_percent_of_their_mean_size": 12.2}, "r²SCAN-D4 against ωB97M-V": {"on_each_member's_sign": {"agree": 7, "disagree": 0}, "on_each_pair's_order": {"agree": 12, "disagree": 0, "too_close_to_tell": 9}, "mean_difference": 0.0771, "mean_absolute_difference_as_percent_of_the_mean_size": 1.8, "mean_absolute_difference_in_changes_between_members_as_percent_of_their_mean_size": 15.8}, "B2GP-PLYP-D3(BJ) against ωB97M-V": {"on_each_member's_sign": {"agree": 7, "disagree": 0}, "on_each_pair's_order": {"agree": 13, "disagree": 1, "too_close_to_tell": 7}, "mean_difference": 0.64, "mean_absolute_difference_as_percent_of_the_mean_size": 15.1, "mean_absolute_difference_in_changes_between_members_as_percent_of_their_mean_size": 41.4}}}, {"quantity": "the threshold at 0 K of dissociative ionisation, in eV", "methods_and_checks": ["A threshold is the least energy that an electron has to bring for the parts at rest, with no barrier or resonance calculated, and a negative one means that the step gives out energy. Single points in PySCF, in a triple-zeta basis with diffuse functions (quadruple zeta for CCSD(T)), on ωB97X-D3(BJ) structures, with a shared spin–orbit shift and, unless the value is vertical, zero-point energy. A member may never have been made. Each ion has the lowest form that any start reached. Other isomers weren't searched for, and may lie lower. The check that follows covers only the members that are marked as within it. On 16 measured thresholds of dissociative ionisation (of halomethanes, three hydrides and three carbonyls), ωB97M-V is off by a mean of 0.25 eV (2.1%), which passes the limit of 3% that was set beforehand, as do its trends."], "members": [{"member": "e⁻ + Mo(NtBu)2H → Mo(NtBu)H⁺ + NtBu + 2 e⁻ (X = H)", "note": "The double hybrid lies 0.60 eV outside the other functionals' range for this value. Either side may be wrong, as where one determinant describes a species badly. In the reference determinant of B2GP-PLYP-D3(BJ), Mo(NtBu)H⁺ is a mixture of spins (⟨S²⟩ is 2.32, against 2.00 for a pure triplet), which makes B2GP-PLYP-D3(BJ) less sure.", "ωB97M-V": 11.18, "PBE0-D3(BJ)": 11.11, "r²SCAN-D4": 11.23, "B2GP-PLYP-D3(BJ)": 11.83}, {"member": "e⁻ + Mo(NtBu)2Me → Mo(NtBu)Me⁺ + NtBu + 2 e⁻ (X = Me)", "note": "In the reference determinant of B2GP-PLYP-D3(BJ), Mo(NtBu)Me⁺ is a mixture of spins (⟨S²⟩ is 2.30, against 2.00 for a pure triplet), which makes B2GP-PLYP-D3(BJ) less sure.", "ωB97M-V": 11.03, "PBE0-D3(BJ)": 10.93, "r²SCAN-D4": 11.03, "B2GP-PLYP-D3(BJ)": 11.62}, {"member": "e⁻ + Mo(NtBu)2Cl → Mo(NtBu)Cl⁺ + NtBu + 2 e⁻ (X = Cl)", "note": "In the reference determinant of B2GP-PLYP-D3(BJ), Mo(NtBu)2Cl is a mixture of spins (⟨S²⟩ is 0.91, against 0.75 for a pure doublet), which makes B2GP-PLYP-D3(BJ) less sure. In the reference determinant of B2GP-PLYP-D3(BJ), Mo(NtBu)Cl⁺ is a mixture of spins (⟨S²⟩ is 2.28, against 2.00 for a pure triplet), which makes B2GP-PLYP-D3(BJ) less sure.", "ωB97M-V": 11.63, "PBE0-D3(BJ)": 11.59, "r²SCAN-D4": 11.7, "B2GP-PLYP-D3(BJ)": 12.19}, {"member": "e⁻ + Mo(NtBu)2Br → Mo(NtBu)Br⁺ + NtBu + 2 e⁻ (X = Br)", "note": "In the reference determinant of B2GP-PLYP-D3(BJ), Mo(NtBu)2Br is a mixture of spins (⟨S²⟩ is 0.91, against 0.75 for a pure doublet), which makes B2GP-PLYP-D3(BJ) less sure. In the reference determinant of B2GP-PLYP-D3(BJ), Mo(NtBu)Br⁺ is a mixture of spins (⟨S²⟩ is 2.29, against 2.00 for a pure triplet), which makes B2GP-PLYP-D3(BJ) less sure.", "ωB97M-V": 11.57, "PBE0-D3(BJ)": 11.52, "r²SCAN-D4": 11.63, "B2GP-PLYP-D3(BJ)": 12.12}, {"member": "e⁻ + Mo(NtBu)2(NH2) → Mo(NtBu)(NH2)⁺ + NtBu + 2 e⁻ (X = NH2, amido)", "note": "In the reference determinant of B2GP-PLYP-D3(BJ), Mo(NtBu)(NH2)⁺ is a mixture of spins (⟨S²⟩ is 2.29, against 2.00 for a pure triplet), which makes B2GP-PLYP-D3(BJ) less sure.", "ωB97M-V": 11.23, "PBE0-D3(BJ)": 11.1, "r²SCAN-D4": 11.19, "B2GP-PLYP-D3(BJ)": 11.78}, {"member": "e⁻ + Mo(NtBu)2(NMe2) → Mo(NtBu)(NMe2)⁺ + NtBu + 2 e⁻ (X = NMe2, dimethylamido)", "note": "The methods disagree on the spin of Mo(NtBu)(NMe2)⁺: the singlet is lower in B2GP-PLYP-D3(BJ), by up to 0.02 eV. The relaxed Mo(NtBu)(NMe2)⁺ is taken as the triplet in every method. In the reference determinant of B2GP-PLYP-D3(BJ), Mo(NtBu)(NMe2)⁺ is a mixture of spins (⟨S²⟩ is 2.31, against 2.00 for a pure triplet), which makes B2GP-PLYP-D3(BJ) less sure.", "ωB97M-V": 11.01, "PBE0-D3(BJ)": 10.84, "r²SCAN-D4": 10.9, "B2GP-PLYP-D3(BJ)": 11.51}, {"member": "e⁻ + Mo(NtBu)2(OH) → Mo(NtBu)(OH)⁺ + NtBu + 2 e⁻ (X = OH, hydroxo)", "note": "In the reference determinant of B2GP-PLYP-D3(BJ), Mo(NtBu)(OH)⁺ is a mixture of spins (⟨S²⟩ is 2.24, against 2.00 for a pure triplet), which makes B2GP-PLYP-D3(BJ) less sure.", "ωB97M-V": 11.33, "PBE0-D3(BJ)": 11.28, "r²SCAN-D4": 11.35, "B2GP-PLYP-D3(BJ)": 11.85}], "agreement": {"margin": 0.05, "all methods": {"on_each_member's_sign": {"agree": 7, "disagree": 0}, "on_each_pair's_order": {"agree": 18, "disagree": 0, "too_close_to_tell": 3}}, "PBE0-D3(BJ) against ωB97M-V": {"on_each_member's_sign": {"agree": 7, "disagree": 0}, "on_each_pair's_order": {"agree": 19, "disagree": 0, "too_close_to_tell": 2}, "mean_difference": -0.0871, "mean_absolute_difference_as_percent_of_the_mean_size": 0.8, "mean_absolute_difference_in_changes_between_members_as_percent_of_their_mean_size": 19.4}, "r²SCAN-D4 against ωB97M-V": {"on_each_member's_sign": {"agree": 7, "disagree": 0}, "on_each_pair's_order": {"agree": 19, "disagree": 0, "too_close_to_tell": 2}, "mean_difference": 0.00714, "mean_absolute_difference_as_percent_of_the_mean_size": 0.4, "mean_absolute_difference_in_changes_between_members_as_percent_of_their_mean_size": 25.6}, "B2GP-PLYP-D3(BJ) against ωB97M-V": {"on_each_member's_sign": {"agree": 7, "disagree": 0}, "on_each_pair's_order": {"agree": 18, "disagree": 0, "too_close_to_tell": 3}, "mean_difference": 0.56, "mean_absolute_difference_as_percent_of_the_mean_size": 5.0, "mean_absolute_difference_in_changes_between_members_as_percent_of_their_mean_size": 19.4}}}, {"quantity": "the threshold at 0 K of dissociative attachment, with the electron on what remains, in eV", "methods_and_checks": ["A threshold is the least energy that an electron has to bring for the parts at rest, with no barrier or resonance calculated, and a negative one means that the step gives out energy. Single points in PySCF, in a triple-zeta basis with diffuse functions (quadruple zeta for CCSD(T)), on ωB97X-D3(BJ) structures, with a shared spin–orbit shift and, unless the value is vertical, zero-point energy. A member may never have been made. Each ion has the lowest form that any start reached. Other isomers weren't searched for, and may lie lower. Thresholds of attachment aren't checked against measurements."], "members": [{"member": "e⁻ + Mo(NtBu)2H → Mo(NtBu)H⁻ + NtBu (X = H)", "note": "The methods disagree on the spin of Mo(NtBu)H⁻: the quintet is lower in PBE0-D3(BJ) and r²SCAN-D4, by up to 0.15 eV. The relaxed Mo(NtBu)H⁻ is taken as the triplet in every method. In the reference determinant of B2GP-PLYP-D3(BJ), Mo(NtBu)H⁻ is a mixture of spins (⟨S²⟩ is 2.41, against 2.00 for a pure triplet), which makes B2GP-PLYP-D3(BJ) less sure.", "ωB97M-V": 3.77, "PBE0-D3(BJ)": 4.0, "r²SCAN-D4": 4.17, "B2GP-PLYP-D3(BJ)": 4.58}, {"member": "e⁻ + Mo(NtBu)2Me → Mo(NtBu)Me⁻ + NtBu (X = Me)", "note": "In the reference determinant of B2GP-PLYP-D3(BJ), Mo(NtBu)Me⁻ is a mixture of spins (⟨S²⟩ is 2.35, against 2.00 for a pure triplet), which makes B2GP-PLYP-D3(BJ) less sure.", "ωB97M-V": 3.71, "PBE0-D3(BJ)": 3.96, "r²SCAN-D4": 4.14, "B2GP-PLYP-D3(BJ)": 4.48}, {"member": "e⁻ + Mo(NtBu)2Cl → Mo(NtBu)Cl⁻ + NtBu (X = Cl)", "note": "ωB97M-V lies 0.34 eV outside the other functionals' range for this value, so the main value is unsure. In smaller compounds of transition metals where it did so, CCSD(T) usually lay towards the others. In the reference determinant of B2GP-PLYP-D3(BJ), Mo(NtBu)2Cl is a mixture of spins (⟨S²⟩ is 0.91, against 0.75 for a pure doublet), which makes B2GP-PLYP-D3(BJ) less sure. Its own record has more doubts.", "ωB97M-V": 2.93, "PBE0-D3(BJ)": 3.27, "r²SCAN-D4": 3.52, "B2GP-PLYP-D3(BJ)": 3.54}, {"member": "e⁻ + Mo(NtBu)2Br → Mo(NtBu)Br⁻ + NtBu (X = Br)", "note": "ωB97M-V lies 0.35 eV outside the other functionals' range for this value, so the main value is unsure. In smaller compounds of transition metals where it did so, CCSD(T) usually lay towards the others. In the reference determinant of B2GP-PLYP-D3(BJ), Mo(NtBu)2Br is a mixture of spins (⟨S²⟩ is 0.91, against 0.75 for a pure doublet), which makes B2GP-PLYP-D3(BJ) less sure. Its own record has more doubts.", "ωB97M-V": 2.89, "PBE0-D3(BJ)": 3.24, "r²SCAN-D4": 3.5, "B2GP-PLYP-D3(BJ)": 3.53}, {"member": "e⁻ + Mo(NtBu)2(NH2) → Mo(NtBu)(NH2)⁻ + NtBu (X = NH2, amido)", "note": "In the reference determinant of B2GP-PLYP-D3(BJ), Mo(NtBu)(NH2)⁻ is a mixture of spins (⟨S²⟩ is 2.31, against 2.00 for a pure triplet), which makes B2GP-PLYP-D3(BJ) less sure.", "ωB97M-V": 3.75, "PBE0-D3(BJ)": 3.99, "r²SCAN-D4": 4.18, "B2GP-PLYP-D3(BJ)": 4.43}, {"member": "e⁻ + Mo(NtBu)2(NMe2) → Mo(NtBu)(NMe2)⁻ + NtBu (X = NMe2, dimethylamido)", "note": "In the reference determinant of B2GP-PLYP-D3(BJ), Mo(NtBu)(NMe2)⁻ is a mixture of spins (⟨S²⟩ is 2.26, against 2.00 for a pure triplet), which makes B2GP-PLYP-D3(BJ) less sure.", "ωB97M-V": 3.83, "PBE0-D3(BJ)": 4.06, "r²SCAN-D4": 4.25, "B2GP-PLYP-D3(BJ)": 4.53}, {"member": "e⁻ + Mo(NtBu)2(OH) → Mo(NtBu)(OH)⁻ + NtBu (X = OH, hydroxo)", "note": "In the reference determinant of B2GP-PLYP-D3(BJ), Mo(NtBu)(OH)⁻ is a mixture of spins (⟨S²⟩ is 2.21, against 2.00 for a pure triplet), which makes B2GP-PLYP-D3(BJ) less sure.", "ωB97M-V": 3.38, "PBE0-D3(BJ)": 3.66, "r²SCAN-D4": 3.87, "B2GP-PLYP-D3(BJ)": 3.98}], "agreement": {"margin": 0.05, "all methods": {"on_each_member's_sign": {"agree": 7, "disagree": 0}, "on_each_pair's_order": {"agree": 15, "disagree": 0, "too_close_to_tell": 6}}, "PBE0-D3(BJ) against ωB97M-V": {"on_each_member's_sign": {"agree": 7, "disagree": 0}, "on_each_pair's_order": {"agree": 17, "disagree": 0, "too_close_to_tell": 4}, "mean_difference": 0.274, "mean_absolute_difference_as_percent_of_the_mean_size": 7.9, "mean_absolute_difference_in_changes_between_members_as_percent_of_their_mean_size": 12.7}, "r²SCAN-D4 against ωB97M-V": {"on_each_member's_sign": {"agree": 7, "disagree": 0}, "on_each_pair's_order": {"agree": 17, "disagree": 0, "too_close_to_tell": 4}, "mean_difference": 0.481, "mean_absolute_difference_as_percent_of_the_mean_size": 13.9, "mean_absolute_difference_in_changes_between_members_as_percent_of_their_mean_size": 21.1}, "B2GP-PLYP-D3(BJ) against ωB97M-V": {"on_each_member's_sign": {"agree": 7, "disagree": 0}, "on_each_pair's_order": {"agree": 16, "disagree": 0, "too_close_to_tell": 5}, "mean_difference": 0.687, "mean_absolute_difference_as_percent_of_the_mean_size": 19.8, "mean_absolute_difference_in_changes_between_members_as_percent_of_their_mean_size": 20.7}}}]}